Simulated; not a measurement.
{"formula": "Ti2Nb4C3As3", "space_group": "C2/c", "property": "electric field gradients and quadrupole couplings", "method": {"name": "r²SCAN", "program": "dft", "known_error": "In our tests on 74 crystals, 83 quadrupole couplings of various elements lay typically 10% from the measured ones, and within 25% four times in five, though small ones can be far off."}, "notes": ["The gradients are for atoms at rest. Vzz is the tensor's principal value of largest size. A coupling is the size of eQVzz/h, for the isotope's tabulated quadrupole moment Q (Stone, IAEA, INDC(NDS)-0833, 2021). A site's number counts its element's sites in the structure's order."], "caution": "Some of these results are doubtful; see the notes after them.", "structure": {"cell": {"a": 9.9, "b": 5.721, "c": 12.288, "beta": 105.57}, "sites": [["Ti", "8f", 0.0506, 0.0826, 0.9046], ["Nb", "8f", 0.1149, 0.4151, 0.0955], ["Nb", "8f", 0.2191, 0.4173, 0.4047], ["C", "4c", 0.25, 0.25, 0], ["C", "8f", 0.0814, 0.2438, 0.5], ["As", "4e", 0, 0.593, 0.25], ["As", "8f", 0.1619, 0.0787, 0.2499]], "relaxed_in": "r²SCAN", "starting_structure": "a calculated one from the Open Quantum Materials Database"}, "values": {"sites": {"Ti": {"Vzz_1e21_V_per_m2": -0.21, "asymmetry": 0.15, "isotope": "49Ti", "quadrupole_coupling_size_MHz": 1.26, "highest_NQR_line_MHz": 0.269}, "Nb1": {"Vzz_1e21_V_per_m2": 0.8, "asymmetry": 0.29, "isotope": "93Nb", "quadrupole_coupling_size_MHz": 6.15, "highest_NQR_line_MHz": 1.02}, "Nb2": {"Vzz_1e21_V_per_m2": 0.83, "asymmetry": 0.48, "isotope": "93Nb", "quadrupole_coupling_size_MHz": 6.45, "highest_NQR_line_MHz": 1.05}, "C1": {"Vzz_1e21_V_per_m2": 0.42, "asymmetry": 0.17}, "C2": {"Vzz_1e21_V_per_m2": 0.29, "asymmetry": 1.0}, "As1": {"Vzz_1e21_V_per_m2": -5.55, "asymmetry": 0.13, "Vzz_axis": "at 45° to its shortest bond (to Ti)", "isotope": "75As", "quadrupole_coupling_size_MHz": 41.7, "highest_NQR_line_MHz": 20.9}, "As2": {"Vzz_1e21_V_per_m2": -5.66, "asymmetry": 0.13, "Vzz_axis": "at 45° to its shortest bond (to Ti)", "isotope": "75As", "quadrupole_coupling_size_MHz": 42.5, "highest_NQR_line_MHz": 21.3}}}, "ground_state": {"method": "r²SCAN", "program": "dft", "energy_above_hull_meV_per_atom": 0, "magnetic_order": "none"}, "notes_on_the_results": {"notes": ["By Löwdin's projections, As1's p orbital along the axis of Vzz holds 1.31 electrons, and the two across it 1.21 each on average; As2's p orbital along the axis of Vzz holds 1.31 electrons, and the two across it 1.21 each on average. These counts move charge from anions to cations, so they compare only between sites with like neighbours, and to about 0.03 electron. In our tests an imbalance of under 0.2 electron followed the gradient poorly.", "At Ti, Nb1, Nb2, C1 and C2, a coarser mesh of k-points may change the gradient by up to a quarter, or by 0.04 × 10²¹ V/m² where it is small.", "Where the asymmetry is near 1, Vzz's sign and axis say little."]}, "run_times": {"this_property": ["r²SCAN single point with electric field gradients, 2 runs (24 atoms): 38 s (288 k-points) and 53 s (605 k-points) on 16 vCPUs (Intel Xeon).", "r²SCAN single point (24 atoms, 288 k-points): 47 s on 16 vCPUs (Intel Xeon).", "Together these used 37 vCPU-minutes."]}}